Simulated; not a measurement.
{"formula": "BaCo4InO7", "space_group": "P1", "property": "lattice thermal conductivity", "of": {"temperature_K": 600}, "method": {"name": "the phonons' Boltzmann equation with three-phonon, four-phonon and isotope scattering but none by spins, and wave-like tunnelling between branches, on forces from r²SCAN+U", "program": "The DFT code, phono3py 4.13 and FourPhonon 1.3, with our own scripts for the force constants", "known_error": "Our test against measurement left out runs that failed such a check."}, "notes": ["Those differ slightly, which adds to the error of any difference between the runs, and can by itself fail a check.", "The crystal is taken as perfectly ordered, and any mixing of its elements on one kind of site, as in a solid solution, would usually lower the conductivity, and greatly if their masses differ widely.", "The forces are those of the ferrimagnetic state that was calculated, at 0 K. Heat that the spins carry is left out, and so is their scattering of phonons. That scattering would lower the lattice's part, above all where the spins are disordered. In our test at 300 K, MnF₂, MnO and MnTe, and NiO and Fe₂O₃ with a U, came out at 0.7 to 1.4 times their measured conductivities, but Cr₂O₃ at 3.4 times.", "An element's sites are numbered in the order in which the structure lists them.", "Wavevectors q are in the reciprocal axes of the conventional cell.", "The remaining notes are on the crystal's structure and ground state.", "In our tests on oxides, the gap in r²SCAN with a U missed measured ones by 0.5 eV on average, and was about as often too wide as too narrow.", "r²SCAN+U can choose the wrong magnetic order, or give one to a crystal that really has none.", "With a U, an order of the d orbitals can distort a crystal far more than it really does."], "caution": "Some of these results are doubtful; see the notes after them.", "structure": {"cell": {"a": 6.215, "b": 6.236, "c": 10.156, "alpha": 90.29, "beta": 90.16, "gamma": 119.88}, "sites": [["Ba", "1a", 0, 0, 0], ["Ba", "1a", 0.3281, 0.6735, 0.5052], ["Co", "1a", 0.0117, 0.498, 0.8145], ["Co", "1a", 0.3216, 0.1593, 0.3152], ["Co", "1a", 0.4831, 0.9994, 0.8149], ["Co", "1a", 0.5051, 0.5236, 0.8196], ["Co", "1a", 0.6574, 0.3375, 0.5647], ["Co", "1a", 0.6698, 0.3347, 0.0654], ["Co", "1a", 0.8175, 0.6835, 0.3151], ["Co", "1a", 0.8534, 0.1817, 0.3157], ["In", "1a", 0.3238, 0.6789, 0.1246], ["In", "1a", 0.9985, 0.9971, 0.6232], ["O", "1a", 0.0056, 0.4437, 0.0039], ["O", "1a", 0.1391, 0.8365, 0.2319], ["O", "1a", 0.154, 0.8232, 0.7419], ["O", "1a", 0.1833, 0.3711, 0.2665], ["O", "1a", 0.1983, 0.3478, 0.7405], ["O", "1a", 0.3219, 0.1103, 0.5026], ["O", "1a", 0.4469, 0.0005, 0.0033], ["O", "1a", 0.541, 0.5504, 0.0022], ["O", "1a", 0.6609, 0.8676, 0.2483], ["O", "1a", 0.664, 0.3473, 0.7592], ["O", "1a", 0.6709, 0.3354, 0.2595], ["O", "1a", 0.6879, 0.8545, 0.7612], ["O", "1a", 0.7731, 0.6719, 0.5034], ["O", "1a", 0.8685, 0.2032, 0.5024]], "relaxed_in": "r²SCAN+U (U = 2.3 eV on Co)", "starting_structure": "a calculated one from the Materials Project"}, "values": {"conductivity_W_per_m_K": null}, "ground_state": {"method": "r²SCAN+U", "program": "dft", "energy_above_hull_meV_per_atom": 17, "magnetic_order": "ferrimagnetic"}, "notes_on_the_results": {"notes": ["The conductivity isn't settled, since the fitted force constants miss the cubic forces by 26.2%, where the limit is 25%. That is a failure of the fit, which in a magnet or a metal can come of the electrons changing their state as the atoms move.", "In displacements as large as thermal motion's at 600 K the cubic forces are 30.5% of the harmonic ones, and we trust force constants of the lattice at rest only up to 30%. Its phonons' widths are on average 19.1% of their frequencies, counting none as over 100%, where we trust this perturbation theory only up to 8%. Without four-phonon scattering, whose calculated rates are unsure once they are so high, the mean width would be 10.1%. The solution itself came to 0.86 W/(m K), as a mean over directions. That and the figures below may be far off, and count as no values. In our tests, crystals that were too anharmonic mostly came out at 0.4 to 0.9 times their measured conductivities, but CuI at 4 times. The force constants were fitted to the forces in 296 randomly displaced supercells, with Born charges found by perturbation theory with PBEsol+U, on the crystal as relaxed in that, with a U of 3.32 eV on Co.", "By direction, the solution came to 0.87 W/(m K) along a, 0.85 along b and 0.85 along c, and its principal values are 0.82, 0.87 and 0.89. The lowest lies 43° from the normal to a and b.", "The heat capacity is 2.98 MJ/(m³ K). In displacements as large as classical thermal motion's, the cubic forces are 31% of the harmonic ones. The strongest bonds set that figure, which says little of a loosely held atom. Over all the modes, most of which carry little heat, the phonons' widths are on average 19.1% of their frequencies, and would be 10.1% without four-phonon scattering. Four-phonon collisions make 38% of the scattering of those that carry the heat.", "Half of the heat is carried by phonons below 86 cm⁻¹, and nine tenths below 321, in a spectrum that reaches 656 and whose widest gap runs from 336 to 422. Half is carried by free paths of over 0.46 nm, in modes that hold 2.1% of the heat capacity. Half is carried by phonons that are faster than 1.6 km/s, and half by those that live longer than 0.33 ps. These medians follow whichever modes still carry the heat, so more scattering can raise them.", "By frequency, in steps of 100 cm⁻¹ from zero, the shares of the heat are 54, 27, 8, 2, 3 and 6%, with 1% above 600. By branch, counted from the lowest at each wavevector, the first 6 carry 12, 26, 3, 3, 4 and 1%, and the other 72 together 52%.", "These are the 8 modes with the largest shares of the heat on this mesh of 245 wavevectors, each with its number of equivalent wavevectors, its frequency, speed and lifetime, and their joint share: branch 2 at q = (0, 0, 1/5), ×2, 17 cm⁻¹, 2.4 km/s, 5.8 ps, 3.3%; branch 2 at q = (1/7, −1/7, 0), ×2, 23 cm⁻¹, 2.4 km/s, 4.0 ps, 3.1%; branch 2 at q = (1/7, 0, 0), ×2, 23 cm⁻¹, 2.5 km/s, 3.6 ps, 3.0%; branch 1 at q = (1/7, 0, 0), ×2, 21 cm⁻¹, 2.4 km/s, 2.6 ps, 1.9%; branch 1 at q = (0, 1/7, 0), ×2, 21 cm⁻¹, 2.4 km/s, 1.9 ps, 1.4%; branch 1 at q = (1/7, 0, 1/5), ×2, 27 cm⁻¹, 2.4 km/s, 2.2 ps, 1.3%; branch 1 at q = (−1/7, 1/7, 1/5), ×2, 27 cm⁻¹, 2.4 km/s, 2.0 ps, 1.2%; branch 5 at q = (1/7, 0, 1/5), ×2, 59 cm⁻¹, 4.3 km/s, 0.63 ps, 1.2%. The modes nearest Γ also stand for the longer waves that the mesh misses, so their shares, and those of the lowest frequencies, depend on the mesh. The four-phonon rates are sampled at random, so the lifetime and share of a mode that is scattered mostly that way can be far off.", "It would be 15% higher without four-phonon scattering, the same with one isotope of each element, and the same by relaxation times, which treat every collision as resisting the flow. Tunnelling between modes gives 83% of it, or 0.71 W/(m K), which is left out of the shares of the heat above. Our own correction for the longest sound waves, which phono3py's mesh samples poorly, gives 2% of the conductivity. In grains of 100 nm, whose walls scatter every phonon, it is 0.86 W/(m K), or 100% as much. That includes 0.71 W/(m K) of tunnelling, which was calculated again with the walls' scattering added to the modes' widths. Of the heat in those grains, tunnelling aside, half is carried below 92 cm⁻¹ and nine tenths below 324, and the lowest three branches carry 39%. With tunnelling, the conductivity within such a grain is 0.87 W/(m K) along a, 0.85 along b and 0.85 along c. Tunnelling isn't calculated again for the mean values without four-phonon scattering and with one isotope of each element, but is held at 0.71 W/(m K).", "By the fitted force constants, the lowest optical mode at Γ is 41 cm⁻¹, with 50% of its kinetic energy on O (25% on O3), 23% on Co, 15% on Ba (11% on Ba1) and 12% on In; and the lowest mode of the waves that double the cell, at q = (0, 0, 1/2), is 24 cm⁻¹, with 38% of its kinetic energy on O (12% on O3), 34% on Co, 16% on In (13% on In2) and 11% on Ba. Under 40 cm⁻¹ the fit can be off by tens of cm⁻¹, and can hide a weak instability. A mode can be low because its atoms are heavy, so these shares needn't show which atom is held most loosely.", "At 600 K its phonons are strongly damped. Heat then also shifts their frequencies, which is left out, and can change the value by a third or more.", "A separate calculation of its harmonic spectrum, by frozen waves, found no imaginary mode at its own wavevectors.", "The remaining notes are on the crystal's structure and ground state.", "The crystal's relaxation moved far from the starting structure.", "The crystal's relaxation began in space group P6_3mc with 26 atoms in the primitive cell, and didn't keep that symmetry.", "Its opposed Co moments are equal, as in an antiferromagnet, and it counts as ferrimagnetic only because no symmetry relates their sites."]}, "run_times": {"this_property": ["Drawing of randomly displaced supercells: 7 s on 4 vCPUs (AMD EPYC).", "r²SCAN+U single point, 285 runs (spin-polarised): from 52 s (78 atoms, 6 k-points) to 24 min (130 atoms, 12 k-points) on 16 vCPUs (AMD EPYC), summing to 13 h.", "r²SCAN+U single point, 12 runs (spin-polarised): from 10 min (78 atoms, 9 k-points) to 53 min (130 atoms, 6 k-points) on 16 vCPUs (AMD EPYC), summing to 4.8 h.", "r²SCAN+U single point, 3 runs (spin-polarised): from 14 min (78 atoms, 12 k-points) to 68 min (104 atoms, 2×2×2 k-mesh) on 32 vCPUs, summing to 2.5 h.", "r²SCAN+U single point, with its SCF unconverged, 3 runs (spin-polarised): from 18 min (78 atoms, 12 k-points) to 51 min (130 atoms, 6 k-points) on 16 vCPUs (AMD EPYC), summing to 1.7 h.", "PBEsol+U single point, 4 runs (26 atoms, spin-polarised): from 19 s (32 k-points) to 85 s (144 k-points) on 16 vCPUs (AMD EPYC), summing to 3.3 min.", "PBEsol+U search for the lowest filling of the orbitals (26 atoms, 12 k-points, spin-polarised, light settings): 62 s on 4 vCPUs (AMD EPYC).", "PBEsol+U relaxation (26 atoms, 75 k-points, spin-polarised, 7 steps): 1.9 min on 16 vCPUs (AMD EPYC).", "PBEsol+U single point with band energies, 3 runs (26 atoms, 120 k-points, spin-polarised): from 81 s (bands at 30 k-points) to 2.9 min (bands at 241 k-points) on 16 vCPUs (AMD EPYC), summing to 6.0 min.", "PBEsol+U DFPT permittivity and Born charges with their ground state (26 atoms, 120 k-points, 144-point k-mesh for the field's response in a reduced basis, spin-polarised): 24 min on 32 vCPUs (AMD EPYC).", "phono3py and FourPhonon, phonon Boltzmann transport with three-phonon scattering and randomly sampled four-phonon processes, after a fit of force constants to given forces (26 atoms, 245 three-phonon q-points): 2.0 h on 16 vCPUs (Intel Xeon).", "Together these used 444 vCPU-hours."]}}